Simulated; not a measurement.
{"formula": "CaNiFeO(PO4)2", "space_group": "Pnma", "property": "effective masses", "method": {"name": "r²SCAN+U without spin–orbit coupling or phonons, as the bare bands' conductivity masses, averaged over each edge's carriers at 300 K", "program": "The DFT code and BoltzTraP2 26.3.1"}, "notes": ["A carrier's mass is the harmonic mean over directions.", "The distance to the next band is the least at one k-point, among the states within 0.1 eV of the edge.", "The masses are averaged over magnetic domains.", "A density-of-states mass is that of one band with both spins which would hold as many carriers.", "The moments are held in their order, which a real crystal may have lost at 300 K. Another order, even of nearly the same energy, can halve or double a heavy mass.", "These masses can depend strongly on the U, and with the same U two codes differed by a quarter in one of our tests. Real carriers in such a crystal may hop as small polarons, which are left out.", "Coordinates of k are in the reciprocal axes of the conventional cell.", "The remaining notes are on the crystal's structure and ground state.", "In our tests on oxides, the gap in r²SCAN with a U missed measured ones by 0.5 eV on average, and was about as often too wide as too narrow.", "r²SCAN+U can choose the wrong magnetic order, or give one to a crystal that really has none."], "caution": "Some of these results are doubtful; see the notes after them.", "structure": {"cell": {"a": 13.875, "b": 6.52, "c": 7.273}, "sites": [["Ca", "4c", 0.2141, 0.25, 0.1205], ["Ni", "4a", 0, 0, 0], ["Fe", "4c", 0.1172, 0.25, 0.6572], ["P", "4c", 0.3055, 0.25, 0.6078], ["P", "4c", 0.4356, 0.25, 0.1438], ["O", "4c", 0.0026, 0.25, 0.5211], ["O", "4c", 0.0575, 0.25, 0.8687], ["O", "4c", 0.2221, 0.25, 0.4622], ["O", "4c", 0.2445, 0.25, 0.7878], ["O", "4c", 0.496, 0.25, 0.3218], ["O", "8d", 0.1343, 0.5563, 0.0953], ["O", "8d", 0.1331, 0.5643, 0.6409]], "relaxed_in": "r²SCAN+U (U = 2.4 eV on Ni and 2.5 eV on Fe)", "starting_structure": "a calculated one from the Materials Project"}, "values": {"electron_mass_mₑ": 3.5, "electron_masses_by_direction_mₑ": {"along c": 2.1, "along b": 3.0, "along a": 26}, "electron_density_of_states_mass_mₑ": 3.0, "effective_density_of_conduction_states_at_300_K_per_cm3": 1.3e+20, "conduction_bottom_at": "zone-boundary point k = (0.5, 0, 0.5)", "distance_to_the_next_conduction_band_of_its_spin_eV": 0.0, "distance_to_the_conduction_bottom_of_the_other_spin_eV": 1.75, "hole_mass_mₑ": 8.0, "hole_masses_by_direction_mₑ": {"along b": 5.2, "along c": 10, "along a": 12}, "hole_density_of_states_mass_mₑ": 8.9, "effective_density_of_valence_states_at_300_K_per_cm3": 6.6e+20, "valence_top_at": "Γ", "distance_to_the_next_valence_band_of_its_spin_eV": 0.0, "distance_to_the_valence_top_of_the_other_spin_eV": 0.02}, "ground_state": {"method": "r²SCAN+U", "program": "dft", "energy_above_hull_meV_per_atom": 45, "magnetic_order": "ferrimagnetic", "kind_of_order_is_decided_in_this_method": false}, "notes_on_the_results": {"notes": ["Two bands of one spin meet at the conduction bottom, to within 5 meV.", "HSE06 puts the valence top near k = (0.12, 0.49, 0.26), so the holes' masses may differ from these.", "The gap of these bands, 0.71 eV, is well under HSE06's, 1.72, but HSE06 can overstate the gaps of such compounds, so either may be the nearer.", "The remaining notes are on the crystal's structure and ground state.", "The magnetic order is undecided, since the runs disagree on how the lowest states rank.", "In its magnetic order, a distortion shifts atoms by up to 0.03 Å, which is averaged out in the structure that is given."], "on_the_method": {"known_error": "We have no test on magnets or on bands as narrow as its electrons' and holes', whose masses depend strongly on the functional and the U, and whose real carriers often hop as small polarons."}}, "run_times": {"this_property": ["r²SCAN+U single point with band energies, 9 runs (56 atoms, 64 k-points, spin-polarised): from 88 s (bands at 28 k-points) to 4.8 min (bands at 160 k-points) on 16 vCPUs, summing to 30 min.", "BoltzTraP2, band interpolation and Boltzmann transport (56 atoms, 28 bands, 447 irreducible k-points): 5 s on 4 vCPUs (AMD EPYC).", "Together these used 8.0 vCPU-hours."]}}